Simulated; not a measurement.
{"formula": "PtF4", "space_group": "Fdd2", "property": "lattice thermal conductivity", "of": {"temperature_K": 300}, "method": {"name": "the phonons' Boltzmann equation with three-phonon, four-phonon and isotope scattering, and wave-like tunnelling between branches, on forces from r²SCAN", "program": "The DFT code, phono3py 4.13 and FourPhonon 1.3, with our own scripts for the force constants", "known_error": "In our test of r²SCAN near 300 K on 44 crystals that are bonded in three dimensions, it lay typically 13% above single crystals' measured values and 50% above polycrystals', and one in ten was off by a factor of 2."}, "notes": ["The conductivity is a mean over directions, for the perfect lattice as it is at 0 K, whether or not that survives to this temperature.", "The force constants were fitted to the forces in 142 randomly displaced supercells, with Born charges found by perturbation theory with r²SCAN.", "The strongest bonds set the cubic forces' share, which says little of a loosely held atom.", "The carriers' medians are weighted by the heat that each mode carries, and that of the free path needn't be the product of the other two. These medians follow whichever modes still carry the heat, so more scattering can raise them.", "Branches are counted from the lowest at each wavevector.", "The phonons' mesh has 900 wavevectors, and a listed mode's share of the heat is that of all its equivalent wavevectors together. The modes nearest Γ also stand for the longer waves that the mesh misses, so their shares, and those of the lowest frequencies, depend on the mesh.", "Tunnelling between branches is in the conductivity, and is left out of the shares of the heat and of the medians.", "The grains' walls are taken to scatter every phonon. The values by axis within one grain have the bulk crystal's tunnelling.", "An element's sites are numbered in the order in which the structure lists them.", "Wavevectors q are in the reciprocal axes of the conventional cell.", "The values leave out spin–orbit coupling.", "The remaining notes are on the crystal's structure and ground state.", "In our tests on compounds of Rh, Ir, Pd, Pt or Au with oxygen or a halogen, the gap in r²SCAN was typically 30 to 50% narrower than HSE06's, which may itself be too wide.", "With spin–orbit coupling a gap in r²SCAN is usually too narrow, so it needn't be nearer the real one than the gap without."], "values": {"conductivity_W_per_m_K": 3.9, "conductivity_by_axis_W_per_m_K": {"a": 3.8, "b": 5.2, "c": 2.8}, "isotopically_pure_conductivity_W_per_m_K": 3.9, "conductivity_in_100_nm_grains_W_per_m_K": 2.7, "conductivity_by_axis_within_one_100_nm_grain_W_per_m_K": {"a": 2.8, "b": 3.6, "c": 1.8}, "frequency_below_which_heat_is_carried_in_100_nm_grains_cm-1": {"50%": 47, "90%": 164}, "percent_of_heat_by_the_lowest_three_branches_in_100_nm_grains": 82, "lattice_thermal_diffusivity_mm2_per_s": 1.5, "isochoric_heat_capacity_MJ_per_m3_K": 2.6, "heat_carriers": {"median_free_path_nm": 27, "median_speed_km_per_s": 1.7, "median_lifetime_ps": 14, "percent_of_heat_capacity_that_carries_half_the_heat": 1.3}, "frequency_below_which_heat_is_carried_cm-1": {"50%": 38, "90%": 113}, "percent_of_heat_by_frequency_cm-1": {"0 to 20": 22, "20 to 40": 32, "40 to 60": 24, "60 to 80": 7, "80 to 100": 4, "100 to 120": 2, "120 to 140": 1, "140 to 160": 1, "160 to 180": 1, "180 to 200": 2, "over 200": 4}, "percent_of_heat_by_branch": {"1": 29, "2": 36, "3": 23, "4": 2, "5": 1, "6": 1, "7 to 30": 9}, "modes_that_carry_the_most_heat": [{"branch": 1, "at": "q = (0, 0, 1/9)", "equivalent_wavevectors": 2, "frequency_cm-1": 10, "speed_km_per_s": 1.6, "lifetime_ps": 290, "percent_of_heat": 2.5}, {"branch": 2, "at": "q = (0, 1/5, 1/9)", "equivalent_wavevectors": 4, "frequency_cm-1": 19, "speed_km_per_s": 2.1, "lifetime_ps": 87, "percent_of_heat": 2.4}, {"branch": 2, "at": "q = (0, 1/5, 0)", "equivalent_wavevectors": 2, "frequency_cm-1": 16, "speed_km_per_s": 2.3, "lifetime_ps": 120, "percent_of_heat": 2.3}, {"branch": 2, "at": "q = (1/5, 0, 0)", "equivalent_wavevectors": 2, "frequency_cm-1": 17, "speed_km_per_s": 2.2, "lifetime_ps": 120, "percent_of_heat": 2.2}, {"branch": 3, "at": "q = (0, 0, 1/9)", "equivalent_wavevectors": 2, "frequency_cm-1": 15, "speed_km_per_s": 2.3, "lifetime_ps": 97, "percent_of_heat": 1.8}, {"branch": 2, "at": "q = (1/5, 0, 1/9)", "equivalent_wavevectors": 4, "frequency_cm-1": 20, "speed_km_per_s": 2.1, "lifetime_ps": 62, "percent_of_heat": 1.8}, {"branch": 1, "at": "q = (0, 1/5, 1/9)", "equivalent_wavevectors": 4, "frequency_cm-1": 14, "speed_km_per_s": 1.7, "lifetime_ps": 93, "percent_of_heat": 1.6}, {"branch": 3, "at": "q = (1/5, 1/5, 1/9)", "equivalent_wavevectors": 8, "frequency_cm-1": 42, "speed_km_per_s": 3.4, "lifetime_ps": 12, "percent_of_heat": 1.5}], "heat_capacity_weighted_anharmonic_linewidth_percent_of_frequency": 2.4, "cubic_forces_at_classical_thermal_displacements_percent_of_harmonic": 17, "four_phonon_percent_of_heat_carrying_phonons_scattering": 14, "tunnelling_percent_of_conductivity": 5}, "structure": {"cell": {"a": 9.289, "b": 9.564, "c": 5.739}, "sites": [["Pt", "8a", 0, 0, 0], ["F", "16b", 0.1181, 0.0858, 0.7768], ["F", "16b", 0.1199, 0.0878, 0.2601]], "relaxed_in": "r²SCAN", "starting_structure": "a measured one from the Crystallography Open Database"}, "ground_state": {"method": "r²SCAN", "program": "dft", "energy_above_hull_meV_per_atom": 0, "magnetic_order": "none"}, "notes_on_the_results": {"notes": ["The conductivity would be 17% higher without four-phonon scattering, and 1% lower in the relaxation-time approximation.", "Our own correction for the longest sound waves, which phono3py's mesh samples poorly, gives 12% of the conductivity.", "Tunnelling isn't calculated again for the mean values without four-phonon scattering, with one isotope of each element and in grains, but is held at 0.21 W/(m K).", "By the fitted force constants, the lowest optical mode at Γ is 81 cm⁻¹, with 100% of its kinetic energy on F (53% on F2 and 47% on F1); and the lowest mode of the waves that double the cell, at q = (1/2, 1/2, 1/2), is 40 cm⁻¹, with 66% of its kinetic energy on Pt and 34% on F (18% on F1 and 15% on F2).", "A separate calculation of its harmonic spectrum, by frozen waves, found no imaginary mode at its own wavevectors."]}, "run_times": {"this_property": ["Drawing of randomly displaced supercells: 2 s on 4 vCPUs (AMD EPYC).", "r²SCAN single point, 58 runs: from 9 s (50 atoms, 9 k-points) to 23 s (50 atoms, 24 k-points) on 16 vCPUs (AMD EPYC), summing to 11 min.", "r²SCAN single point, 88 runs: from 11 s (30 atoms, 12 k-points) to 27 s (50 atoms, 2×2×2 k-mesh) on 4 vCPUs (AMD EPYC), summing to 27 min.", "r²SCAN DFPT permittivity and Born charges with their ground state (10 atoms, 5×5×5 k-mesh, further k-points of its own for the field's response): 13 s on 16 vCPUs (AMD EPYC).", "phono3py and FourPhonon, phonon Boltzmann transport with three-phonon scattering and randomly sampled four-phonon processes, after a fit of force constants to given forces (10 atoms, 900 three-phonon q-points): 3.1 min on 16 vCPUs (AMD EPYC).", "Together these used 5.7 vCPU-hours."]}}